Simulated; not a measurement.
{"formula": "C12H19Cl3O3Si2", "space_group": "P-1", "property": "Bader charges", "method": {"name": "r²SCAN+rVV10, with Bader's analysis of the density", "program": "our DFT code", "known_error": "In our tests on over 100 crystals, our DFT code's and VASP's mean charges of an element differed by 0.01 e in the median, and by about 0.3 e at most, in perchlorates, where our DFT code's match a calculation with all the electrons."}, "notes": ["Sites are numbered by element in the order of the structure's list, and are given only where an element's atoms differ by 0.05 e or more.", "A Bader charge is not an oxidation state: in a salt it's usually smaller, and in an alloy it also counts how the atoms share the space.", "Our own script averages the atoms' charges, and gives any maximum of the density on a bond between two like atoms of a non-metal or metalloid to those atoms.", "The remaining notes are on the crystal's structure and ground state.", "In a crystal of molecules, the gap in r²SCAN+rVV10 was typically 35 to 45% narrower than by G₀W₀ in our tests."], "values": {"mean_charges_e": {"H": 0.04, "Si": 2.94, "C": -0.07, "O": -1.17, "Cl": -0.77}, "charges_of_unlike_sites_e": {"H1": 0.08, "H2": 0.07, "H3": 0.05, "H4": 0.05, "H5": 0.05, "H6": 0.02, "H7": 0.05, "H8": 0.04, "H9": 0.04, "H10": 0.01, "H11": 0.04, "H12": 0.04, "H13": 0.02, "H14": 0.04, "H15": 0.0, "H16": 0.01, "H17": 0.03, "H18": 0.06, "H19": 0.05, "C1": -1.52, "C2": 0.46, "C3": -0.01, "C4": 0.49, "C5": 0.45, "C6": 0.52, "C7": -0.67, "C8": -0.77, "C9": 0.46, "C10": -0.02, "C11": 0.51, "C12": -0.79}, "mean_basin_volumes_Å3": {"H": 6.5, "Si": 4.5, "C": 10.7, "O": 13.8, "Cl": 32.8}}, "structure": {"cell": {"a": 7.905, "b": 8.637, "c": 12.721, "alpha": 104.66, "beta": 100.3, "gamma": 97.95}, "sites": [["H", "2i", -0.0118, 0.413, 0.077], ["H", "2i", 0.0367, 0.8834, 0.4224], ["H", "2i", 0.1014, 0.135, 0.7426], ["H", "2i", 0.1065, 0.2641, 0.0223], ["H", "2i", 0.1951, 0.3115, 0.7091], ["H", "2i", 0.2133, 0.3126, 0.8512], ["H", "2i", 0.1847, 0.429, 0.5371], ["H", "2i", 0.2228, 0.2268, 0.4901], ["H", "2i", 0.2553, 0.7118, 0.081], ["H", "2i", 0.3123, 0.5482, -0.0126], ["H", "2i", 0.3193, 0.3857, 0.4397], ["H", "2i", 0.3846, 0.1133, 0.756], ["H", "2i", 0.3929, 0.5612, 0.8095], ["H", "2i", 0.4256, 0.9115, 0.726], ["H", "2i", 0.4749, 0.686, 0.0957], ["H", "2i", 0.4549, 0.269, 0.0971], ["H", "2i", 0.4785, 0.3078, 0.243], ["H", "2i", 0.46, 0.1833, 0.4257], ["H", "2i", 0.4612, 0.9393, 0.326], ["Si", "2i", -0.0066, 0.2084, 0.1722], ["Si", "2i", 0.3039, 0.4912, 0.1698], ["C", "2i", 0.0876, 0.3438, 0.0999], ["C", "2i", 0.1292, 0.2681, 0.7678], ["C", "2i", 0.1461, 0.8217, 0.416], ["C", "2i", 0.1551, 0.7082, 0.3189], ["C", "2i", 0.2803, 0.3566, 0.5117], ["C", "2i", 0.2867, 0.8604, 0.5077], ["C", "2i", 0.2976, 0.6281, 0.3089], ["C", "2i", 0.3391, 0.6209, 0.0746], ["C", "2i", 0.4154, 0.0165, 0.6937], ["C", "2i", 0.4311, 0.7851, 0.5035], ["C", "2i", 0.4348, 0.6718, 0.4042], ["C", "2i", 0.477, 0.365, 0.1757], ["O", "2i", 0.0259, 0.6685, 0.2245], ["O", "2i", 0.274, 0.9765, 0.5986], ["O", "2i", 0.4247, 0.4011, 0.6054], ["Cl", "2i", 0.0808, 0.6711, 0.6886], ["Cl", "2i", 0.1652, 0.0688, 0.2209], ["Cl", "2i", 0.2268, 0.953, 0.9286]], "relaxed_in": "r²SCAN+rVV10", "starting_structure": "a measured one from the Crystallography Open Database"}, "ground_state": {"method": "r²SCAN+rVV10", "program": "our DFT code", "energy_above_hull_meV_per_atom": 258, "magnetic_order": "none"}, "notes_on_the_results": {"notes": ["The remaining notes are on the crystal's structure and ground state.", "Its volume ends 7% smaller than in the measured structure from which it began. The calculation leaves out thermal and zero-point expansion."]}, "run_times": {"this_property": ["Our DFT code, r²SCAN+rVV10 single point with Bader charges (78 atoms, 60 k-points): 35 s on 16 vCPUs (AMD EPYC)."]}}